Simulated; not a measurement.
{"formula": "Na3LaPu2Se6", "space_group": "C2/m", "property": "band gap", "method": {"name": "HSE06, without phonons or spin–orbit coupling", "program": "dft", "known_error": "We have no test on such magnets, and in our tests on four magnetic dioxides of actinides HSE06 missed the measured gap by 0.3 eV on average."}, "notes": ["The least direct gap is taken within one spin.", "Spin–orbit coupling, which is left out, splits a partly filled f shell, and may change this gap markedly.", "Coordinates of k are in the reciprocal axes of the conventional cell.", "The remaining notes are on the crystal's structure and ground state.", "A partly filled 5f shell has several states in r²SCAN, and a calculation can end in one that is up to 0.1 eV per atom above the lowest, with another gap and another ranking of the magnetic orders.", "r²SCAN puts the filled 5f levels of plutonium too high and the empty ones too low, so the real gap may be much wider than r²SCAN's.", "r²SCAN+rVV10 can choose the wrong magnetic order, or give one to a crystal that really has none."], "caution": "The crystal's structure or ground state is in some doubt; see the notes after the results.", "values": {"band_gap_eV": 1.88, "gap_type": "indirect", "valence_top_at": "Γ", "conduction_bottom_at": "zone-boundary point k = (0, 1, 0)", "least_direct_gap_eV": 2.23, "least_direct_gap_at": "Γ", "band_gap_with_spin_orbit_eV": null}, "structure": {"cell": {"a": 7.424, "b": 12.772, "c": 7.25, "beta": 109.86}, "sites": [["Na", "2a", 0, 0, 0], ["Na", "4g", 0, 0.334, 0], ["La", "2d", 0, 0.5, 0.5], ["Pu", "4h", 0, 0.1668, 0.5], ["Se", "4i", 0.2397, 0, 0.7389], ["Se", "8j", 0.2491, 0.3299, 0.7383]], "relaxed_in": "r²SCAN+rVV10", "starting_structure": "a calculated one from the Alexandria database"}, "ground_state": {"method": "r²SCAN+rVV10", "program": "dft", "energy_above_hull_meV_per_atom": 1, "band_gap_eV": 0.64, "band_gap_with_spin_orbit_eV": 0.66, "magnetic_order": "ferromagnetic", "kind_of_order_is_decided_in_this_method": false}, "notes_on_the_results": {"notes": ["Both edges belong to the majority spin.", "HSE06 with spin–orbit coupling isn't set up here for magnets. The change that the coupling makes in r²SCAN+rVV10 would leave a gap of 1.90 eV, but what it does to this partly filled shell there needn't hold in HSE06.", "The remaining notes are on the crystal's structure and ground state.", "The ground state's moments on plutonium are the spins alone, without the orbital moments that spin–orbit coupling brings. The real moments on plutonium, and their order, may be quite different, or they may vanish.", "The magnetic order is undecided, since the lowest states are too close to rank with confidence.", "The gap depends on the order: in r²SCAN+rVV10 and on the same k-points, another state, with opposed spins and no net moment, has a gap that is 0.28 eV wider."]}, "run_times": {"this_property": ["HSE06 single point with band energies, 2 runs (12 atoms, 3×3×3 k-mesh, bands at 6 k-points, spin-polarised): 5.9 to 9.0 min each on 16 vCPUs.", "PBEsol+U single point, 2 runs (12 atoms, 8 k-points, spin-polarised): 14 to 36 s each on 4 vCPUs (Intel Xeon).", "PBEsol+U search for the lowest filling of the orbitals (12 atoms, 8 k-points, spin-polarised, light settings): 1.9 min on 4 vCPUs (Intel Xeon).", "Together these used 4.2 vCPU-hours."]}}